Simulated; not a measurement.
{"formula": "SrYAgF6", "space_group": "P-31c", "property": "refractive index and optical absorption", "method": {"name": "r²SCAN by independent particles, moved to HSE06's gap, without excitons, local fields, phonons or spin–orbit coupling", "program": "dft", "known_error": "In our tests on 54 crystals with direct gaps over 1.2 eV, it missed the refractive index measured below the gap by 3% on average, while Abbe numbers were about a quarter too high, and absorption near the edge was often only half the measured."}, "notes": ["The onsets rest on HSE06's gap, which is too narrow in such halides, and leave out excitons, which lower a real edge and so take back part of that error. In our tests on five, that gap lay from 1.5 eV under the measured edge of absorption to 0.3 above it.", "The remaining notes are on the crystal's structure and ground state.", "r²SCAN puts Cu's and Ag's filled d levels too high, so such a compound's gap is typically 1 to 2 eV too narrow, and can close."], "caution": "Some of these results are doubtful; see the notes after them.", "values": {"refractive_index_at_long_wavelengths": 1.47, "electronic_permittivity": 2.16, "refractive_index_at_589_nm": 1.48, "refractive_index_at_589_nm_by_polarisation": {"across c": 1.48, "along c": 1.46}, "birefringence_at_long_wavelengths": 0.019, "birefringence_at_589_nm": 0.02, "abbe_number": 79, "onset_of_direct_absorption_at_1_per_μm_eV": 6.79, "onset_above_band_gap_eV": 1.6, "onset_of_direct_absorption_at_10_per_μm_eV": 8.17, "direct_absorption_at_589_nm_per_μm": 0, "efficiency_of_an_ideal_solar_cell_0.5_μm_thick_by_direct_absorption_percent": 0.0}, "structure": {"cell": {"a": 5.956, "c": 10.329}, "sites": [["Ag", "2c", "1/3", "2/3", 0.25], ["Sr", "2b", 0, 0, 0], ["Y", "2d", "2/3", "1/3", 0.25], ["F", "12i", 0.0369, 0.3537, 0.6333]], "relaxed_in": "r²SCAN", "starting_structure": "a calculated one from the Alexandria database"}, "ground_state": {"method": "r²SCAN", "program": "dft", "energy_above_hull_meV_per_atom": 129, "magnetic_order": "none"}, "notes_on_the_results": {"notes": ["Every transition is moved up by 1.54 eV, which makes the least direct gap 5.19 eV, as in HSE06. That is also its band gap.", "The transition across r²SCAN's least direct gap, at Γ, is forbidden or nearly so: its Kane energy 2|p|²/m is under 0.01 eV. The first transition at that point whose mean Kane energy is 1 eV or more lies 2.86 eV higher.", "Direct absorption that is under 1 per μm, but can still matter in a thick piece, begins at the least direct gap of 5.19 eV.", "Some polarisation reaches 1 per μm at 6.32 eV, and each has done so by 7.82 eV. But they don't all reach it at once until 8.02 eV. By axis, it is first reached at 6.32 eV across c and 7.81 eV along c.", "Up to 12 eV, the mean ε₂, smoothed, has peaks of 1.5 at 9.1 eV and 2.6 at 11.5 eV.", "Spin–orbit coupling, which is left out, narrows the band gap by 0.08 eV, and may move the onsets by as much."]}, "run_times": {"this_property": ["HSE06 single point with band energies (18 atoms, 32 k-points, bands at 1 k-point): 39 s on 16 vCPUs (AMD EPYC).", "r²SCAN single point with independent-particle optics, 2 runs (18 atoms, 75 k-points): 22 s (1 k-point for the optics, 55 empty bands) and 8.0 min (84 empty bands) on 4 vCPUs (AMD EPYC).", "Together these used 44 vCPU-minutes."]}}